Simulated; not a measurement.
{"subject": "A step of wet etching: the Si–N bond of Si(CH₃)₂(NH₂)–NHSiH₃, attacked in water by F⁻, with 3 further water molecules", "context": "The cluster is a free molecule that stands for one site of SiCN, with no lattice to hold it. The etchant is met in ammonium fluoride and buffered HF. Clusters and etchants are crossed systematically, so this needn't be a workable etch, and one step's rate isn't a film's etch rate.", "cluster_smiles": "C[Si:1](C)(N)[NH:2][SiH3]", "etchant_smiles": "[F-:3]", "numbered_atoms": "1 is the centre, 2 leaves it, and 3 or an atom like it attacks. Protons on N, O, S and halogens are free to move, so the names are of the starting forms.", "total_charge": -1, "method": {"search": "A learned potential (OrbMol-v2), with a correction for the solvent that we fitted to DFT, searched at random for the complexes, intermediates and saddles, with protons passing directly or by way of the other molecules. It kept only paths on which the named etchant breaks the named bond, though a water may bind the centre too, and which leave the cluster's other bonds whole. So an attack by another of the molecules, on another bond or on a capping group may be faster. Most of that search ran on a quicker network that we taught to copy the potential, which then refined the lowest. All structures are closed shells, so no path by way of radicals, or of the solid's own electrons and holes, was searched.", "structures_and_vibrations": "B3LYP-D4 in PySCF, in a C-PCM continuum of water with SMD's radii (but at least 2 Å for metals), then converged the lowest candidates, followed each saddle downhill to both its ends by relaxations in short steps, and gave the vibrations, by differences of its forces. Its basis is def2-SVP on H to F, and def2-TZVP on heavier atoms without the main groups' f functions, with diffuse functions on N, chalcogens and halogens. Every structure, vibration and energy here is from DFT or beyond. ", "energies": "Final energies are single points by PySCF, in the def2-TZVPD basis with density fitting, in SMD's continuum of water at 25 °C, with SMD18's radii for Br and I and at least 2 Å for each metal. Elements past Kr have def2's scalar-relativistic core potentials, and there is no other relativity, no spin–orbit coupling and no counterpoise correction. The second continuum is C-PCM, with 1.2 times the van der Waals radii (1.32 Å for H, and at least 2.4 Å for metals) and no surface tensions. The values in a vacuum are on the same structures. There most ions with two or more negative charges don't bind their last electrons, which only the basis holds in. CCSD(T) is a composite estimate of its basis limit in a vacuum, with ωB97M-V's solvation energy added: Hartree–Fock in quadruple zeta, MP2's correlation extrapolated from triple and quadruple zeta (both by PySCF), and Psi4's DLPNO-CCSD(T) less its local MP2 in triple zeta, with its normal cut-offs, but for a tight one on pairs and looser ones on triples. The bases are jun-cc-pV(n+d)Z for H, B to F and Al to Cl, cc-pwCVnZ for the d block, and aug-cc-pwCVnZ less its highest diffuse shell for the heavier p block, with core potentials from Cu on. The d block's outer cores and the heavier p block's d shells are correlated, and other cores are frozen. On 14 small reactions of ours, the local approximation was 0.014 eV (0.6% of their mean size) from canonical CCSD(T) on average, and at most 0.04 eV (3%), and bound every complex a little too weakly.", "charges_and_bond_orders": "Charges, Wiberg's bond orders (both in intrinsic atomic orbitals) and frontier levels are ωB97M-V's in SMD. Atoms are numbered by their lines in that point's own structure, and angles are in degrees.", "free_energies": "A free energy adds to each method's energy the zero-point and thermal terms of a rigid rotor and harmonic oscillator, with Grimme's free-rotor entropy for soft modes, at 1 mol/L. Each state is the lowest arrangement that was found for it, with no symmetry number or entropy of conformers, so values are for one bond. Changes of conformer and of hydrogen bonds, the moves of protons away from an intermediate's centre or within the reactants' and products' complexes, and a metal's uptake of water are all taken to be fast.", "barriers_and_rates": "The barrier is the largest rise in free energy along the path, from the separate reactants, their complex, or any intermediate that is reached before that rise's top. B3LYP-D4, with estimated thermal terms, judges which minima off the path are so reached. But where such a minimum seemed deep enough to raise the barrier, and its way in lay within about 30 kJ/mol of that top, ωB97M-V at 25 °C settles it for all methods. Every method's barrier is along the path that is lowest by ωB97M-V, which needn't be its own lowest. Rates are Eyring's, with no tunnelling or recrossing. The continuum is that of pure water at 25 °C at every temperature, which is a rough stand-in for a hot or concentrated bath, and its own entropy is counted in the energy. Bringing molecules together costs a gas's entropy here, so a barrier from the separate reactants probably grows too fast with temperature, by roughly 15 kJ/mol in 100 K, and these rates give no reliable activation energy."}, "known_errors": "These calculations missed their check against measurements, in every method. On 31 measured rates of molecules in water, ωB97M-V's barriers are 13 kJ/mol (17%) off on average, which is over a hundredfold in rate. It orders 49 of 53 clearly different pairs of molecules' rates rightly, but its differences are about as far off as the measured ones are large. Against 19 etch rates of Si, Ge and their compounds, each taken as one site's barrier, it's 27 kJ/mol (30%) off, and orders only 16 of 21 clear pairs rightly, so it doesn't predict selectivities. Its 22 activation energies are 30 kJ/mol (51%) too low on average. No molecule tested an oxidation, fluoride's attack on Si, or any bond of Si or Ge but Si–O, and nothing tested HfO₂, ZrO₂, a low-k film or any III–V compound but AlN. For Si–N bonds, ωB97M-V's barriers are 38 kJ/mol (40%) too low on average against six etch rates of silicon nitride, and they wrongly make it faster than silica in dilute HF. In our own tests, three new searches in place of the one, with an earlier and less thorough way of following them up, moved 102 barriers by 4 kJ/mol (6%) on average, 13 of them by over 10, and by at most 26. Converging and vibrating the structures again in a triple-zeta basis on every atom moved 21 smaller cases' barriers by 1.2 kJ/mol (1.4%) on average, and by at most 4. The forces leave out the grid's response. Adding it, on a finer grid, moved 34 structures' free energies by 0.3 kJ/mol on average (0.4% of a typical barrier), and by at most 3.", "separate_reactants": {"about": "The zero of every level is the cluster alone at 1 mol/L, and the etchant together with its waters at 1 mol/L, each in the continuum.", "cluster": {"centre": "Si2", "centre's_charge": 1.62, "centre's_neighbours": [{"atoms": "Si2–N5", "group": "NH(Si), which leaves", "length_ang": 1.748, "bond_order": 0.73, "charge": -1.2, "hydrogen_bonds_accepted": 0}, {"atoms": "Si2–C1", "group": "CH₃", "length_ang": 1.865, "bond_order": 0.81, "charge": -0.91, "angle_from_the_leaving_atom": 110}, {"atoms": "Si2–C3", "group": "CH₃", "length_ang": 1.864, "bond_order": 0.81, "charge": -0.91, "angle_from_the_leaving_atom": 109}, {"atoms": "Si2–N4", "group": "NH₂", "length_ang": 1.728, "bond_order": 0.83, "charge": -1.04, "hydrogen_bonds_accepted": 0, "angle_from_the_leaving_atom": 109}], "highest_filled_eV": -9.219, "lowest_empty_eV": 0.959, "imaginary_modes_counted_as_real_per_cm": ["16i"]}, "etchant_with_its_waters": {"molecules": "F⁻ + 3 H₂O", "highest_filled_eV": -11.043, "imaginary_modes_counted_as_real_per_cm": ["44i"]}}, "mechanism": "associative: the centre takes a new group, and the bond breaks afterwards", "lowest_path_found": [{"point": "the reactants' complex", "molecules": "Si₂C₂H₁₂N₂ + F⁻ + 3 H₂O", "free_energy_at_25_C_kJ_per_mol": {"ωB97M-V": 22.8, "PBE0-D3(BJ)": 19.5, "r²SCAN-D4": 17.5, "LC-ωPBE-D3(BJ)": 24.5, "ωB97M-V in C-PCM": 31.1}, "energy_without_thermal_terms_by_ωB97M-V_kJ_per_mol": -43.8, "centre": "Si2", "centre's_charge": 1.61, "centre's_neighbours": [{"atoms": "Si2–N5", "group": "NH(Si), which leaves", "length_ang": 1.731, "bond_order": 0.8, "charge": -1.19, "hydrogen_bonds_accepted": 0}, {"atoms": "Si2–C1", "group": "CH₃", "length_ang": 1.865, "bond_order": 0.81, "charge": -0.91, "angle_from_the_leaving_atom": 112}, {"atoms": "Si2–C3", "group": "CH₃", "length_ang": 1.868, "bond_order": 0.81, "charge": -0.92, "angle_from_the_leaving_atom": 108}, {"atoms": "Si2–N4", "group": "NH₂", "length_ang": 1.751, "bond_order": 0.77, "charge": -1.01, "hydrogen_bonds_accepted": 1, "angle_from_the_leaving_atom": 107}], "imaginary_modes_counted_as_real_per_cm": ["21i"]}, {"point": "saddle 1", "what": "Between the two ends of its descents, Si2–F7 forms.", "unstable_mode_per_cm": "123i", "that_mode_mostly_changes": ["Si2–F7"], "free_energy_at_25_C_kJ_per_mol": {"ωB97M-V": 87.1, "PBE0-D3(BJ)": 89.6, "r²SCAN-D4": 82.3, "LC-ωPBE-D3(BJ)": 95.5, "ωB97M-V in C-PCM": 90.5}, "energy_without_thermal_terms_by_ωB97M-V_kJ_per_mol": 4.5, "centre": "Si2", "centre's_charge": 1.58, "centre's_neighbours": [{"atoms": "Si2–N5", "group": "NH(Si), which leaves", "length_ang": 1.834, "bond_order": 0.63, "charge": -1.16, "hydrogen_bonds_accepted": 1}, {"atoms": "Si2–C1", "group": "CH₃", "length_ang": 1.877, "bond_order": 0.82, "charge": -0.88, "angle_from_the_leaving_atom": 98}, {"atoms": "Si2–C3", "group": "CH₃", "length_ang": 1.877, "bond_order": 0.81, "charge": -0.89, "angle_from_the_leaving_atom": 101}, {"atoms": "Si2–N4", "group": "NH₂", "length_ang": 1.765, "bond_order": 0.76, "charge": -0.97, "hydrogen_bonds_accepted": 1, "angle_from_the_leaving_atom": 95}, {"atoms": "Si2–F7", "group": "F", "length_ang": 2.238, "bond_order": 0.2, "charge": -0.74, "hydrogen_bonds_accepted": 1, "angle_from_the_leaving_atom": 172}]}, {"point": "intermediate 1", "what": "an adduct", "molecules": "Si₂C₂H₁₂N₂F⁻ + 3 H₂O", "free_energy_at_25_C_kJ_per_mol": {"ωB97M-V": 79.7, "PBE0-D3(BJ)": 82.1, "r²SCAN-D4": 73.7, "LC-ωPBE-D3(BJ)": 89.2, "ωB97M-V in C-PCM": 81.8}, "energy_without_thermal_terms_by_ωB97M-V_kJ_per_mol": -4.3, "centre": "Si2", "centre's_charge": 1.59, "centre's_neighbours": [{"atoms": "Si2–N5", "group": "NH(Si), which leaves", "length_ang": 1.888, "bond_order": 0.56, "charge": -1.16, "hydrogen_bonds_accepted": 1}, {"atoms": "Si2–C1", "group": "CH₃", "length_ang": 1.89, "bond_order": 0.8, "charge": -0.89, "angle_from_the_leaving_atom": 94}, {"atoms": "Si2–C3", "group": "CH₃", "length_ang": 1.888, "bond_order": 0.79, "charge": -0.89, "angle_from_the_leaving_atom": 97}, {"atoms": "Si2–N4", "group": "NH₂", "length_ang": 1.778, "bond_order": 0.74, "charge": -0.96, "hydrogen_bonds_accepted": 1, "angle_from_the_leaving_atom": 91}, {"atoms": "Si2–F7", "group": "F", "length_ang": 1.944, "bond_order": 0.32, "charge": -0.68, "hydrogen_bonds_accepted": 1, "angle_from_the_leaving_atom": 173}]}, {"point": "saddle 2", "what": "Between the two ends of its descents, Si2–N5 breaks and H19 moves from O9 to N5.", "unstable_mode_per_cm": "1081i", "that_mode_mostly_changes": ["N5–H19", "O9–H19"], "free_energy_at_25_C_kJ_per_mol": {"ωB97M-V": 97.5, "PBE0-D3(BJ)": 93.9, "r²SCAN-D4": 84.2, "LC-ωPBE-D3(BJ)": 102.1, "ωB97M-V in C-PCM": 98.8}, "energy_without_thermal_terms_by_ωB97M-V_kJ_per_mol": 26.8, "centre": "Si2", "centre's_charge": 1.62, "centre's_neighbours": [{"atoms": "Si2–N5", "group": "NH(Si), which leaves", "length_ang": 2.026, "bond_order": 0.43, "charge": -1.06, "hydrogen_bonds_accepted": 1}, {"atoms": "Si2–C1", "group": "CH₃", "length_ang": 1.89, "bond_order": 0.79, "charge": -0.9, "angle_from_the_leaving_atom": 93}, {"atoms": "Si2–C3", "group": "CH₃", "length_ang": 1.89, "bond_order": 0.79, "charge": -0.89, "angle_from_the_leaving_atom": 91}, {"atoms": "Si2–N4", "group": "NH₂", "length_ang": 1.768, "bond_order": 0.77, "charge": -0.99, "hydrogen_bonds_accepted": 1, "angle_from_the_leaving_atom": 87}, {"atoms": "Si2–F7", "group": "F", "length_ang": 1.799, "bond_order": 0.42, "charge": -0.7, "hydrogen_bonds_accepted": 0, "angle_from_the_leaving_atom": 174}], "other_changing_bonds": [{"atoms": "N5–H19", "length_ang": 1.305, "bond_order": 0.43}, {"atoms": "O9–H19", "length_ang": 1.223, "bond_order": 0.43}], "other_imaginary_modes_counted_as_real_per_cm": ["44i"]}, {"point": "the products' complex", "molecules": "SiC₂H₈NF + SiH₅N + OH⁻ + 2 H₂O", "free_energy_at_25_C_kJ_per_mol": {"ωB97M-V": 54.0, "PBE0-D3(BJ)": 52.5, "r²SCAN-D4": 45.9, "LC-ωPBE-D3(BJ)": 61.8, "ωB97M-V in C-PCM": 58.0}, "energy_without_thermal_terms_by_ωB97M-V_kJ_per_mol": -8.2, "centre": "Si2", "centre's_charge": 1.71, "centre's_neighbours": [{"atoms": "Si2–N5", "group": "NH₂(Si), which leaves", "length_ang": 3.95, "bond_order": 0, "charge": -1.02, "hydrogen_bonds_accepted": 1}, {"atoms": "Si2–C1", "group": "CH₃", "length_ang": 1.853, "bond_order": 0.83, "charge": -0.92}, {"atoms": "Si2–C3", "group": "CH₃", "length_ang": 1.855, "bond_order": 0.83, "charge": -0.92}, {"atoms": "Si2–N4", "group": "NH₂", "length_ang": 1.705, "bond_order": 0.88, "charge": -1.04, "hydrogen_bonds_accepted": 1}, {"atoms": "Si2–F7", "group": "F", "length_ang": 1.656, "bond_order": 0.58, "charge": -0.61, "hydrogen_bonds_accepted": 0}], "imaginary_modes_counted_as_real_per_cm": ["55i"]}], "barrier": {"at_25_C_kJ_per_mol": {"ωB97M-V": 97.5, "PBE0-D3(BJ)": 93.9, "r²SCAN-D4": 84.2, "LC-ωPBE-D3(BJ)": 102.1, "ωB97M-V in C-PCM": 98.8}, "range_over_the_methods_kJ_per_mol": 17.9, "that_range_as_percent_of_ωB97M-V's_barrier": 18, "by_ωB97M-V_it_runs": "from the separate reactants to saddle 2", "its_parts_by_ωB97M-V_kJ_per_mol": {"energy_in_a_vacuum": -20.6, "the_continuum": 47.4, "zero_point_energy": 6.9, "thermal_enthalpy": -6.6, "minus_T_times_entropy": 70.4}, "the_same_rise_by_the_structures'_B3LYP-D4_kJ_per_mol": 110.4}, "rates": [{"celsius": 25, "barrier_by_ωB97M-V_kJ_per_mol": 97.5, "log10_of_the_rate_per_second_with_1_mol_per_L_of_etchant": {"ωB97M-V": -4.3, "PBE0-D3(BJ)": -3.6, "r²SCAN-D4": -2.0, "LC-ωPBE-D3(BJ)": -5.1, "ωB97M-V in C-PCM": -4.5}, "log10_of_the_dilute_rate_constant_from_the_separate_reactants_by_ωB97M-V_L_per_mol_s": -4.3}, {"celsius": 80, "barrier_by_ωB97M-V_kJ_per_mol": 110.1, "log10_of_the_rate_per_second_with_1_mol_per_L_of_etchant": {"ωB97M-V": -3.4, "PBE0-D3(BJ)": -2.9, "r²SCAN-D4": -1.5, "LC-ωPBE-D3(BJ)": -4.1, "ωB97M-V in C-PCM": -3.6}}], "net_reaction": {"about": "That bond's reaction with the neutral reagent, between separate molecules in the continuum with no explicit water, each at 1 mol/L but for water, which is pure. Against eight measured equilibria, ωB97M-V's net reactions are 28 kJ/mol (109%) too favourable for the four in which HF replaces a borate's OH, and 6 (47%) off on average for the rest. Against the NBS tables (Wagman et al., J. Phys. Chem. Ref. Data 11, Suppl. 2, 1982), ωB97M-V in SMD hydrates a lone HF 14 kJ/mol (43%) too weakly, and a water 4 kJ/mol (16%) too strongly, which by itself makes the side with HF too high.", "smiles": "C[Si](C)(N)N[SiH3] + F >> C[Si](C)(N)F + N[SiH3]", "free_energy_at_25_C_kJ_per_mol": {"ωB97M-V": -88.2, "PBE0-D3(BJ)": -82.3, "r²SCAN-D4": -91.3, "LC-ωPBE-D3(BJ)": -82.8, "CCSD(T)": -85.4, "ωB97M-V in C-PCM": -88.5}, "energy_without_thermal_terms_by_ωB97M-V_kJ_per_mol": -84.2}, "starts_in_the_search": 9742, "series": ["Si–NHSiH₃, with NH₂ or CH₃ on the centre, in which what changes is the number of CH₃ groups on the centre", "Si(CH₃)₂(NH₂)–NHSiH₃ with each etchant"], "structures_ang": {"the separate cluster": ["C 0.897 -0.432 -1.919", "Si -0.226 0.006 -0.495", "C -1.504 1.267 -0.995", "N -1.025 -1.435 0.025", "N 0.718 0.642 0.831", "Si 0.964 -0.075 2.375", "H 0.323 -0.764 -2.800", "H 1.501 0.442 -2.215", "H 1.592 -1.239 -1.634", "H -2.058 0.946 -1.892", "H -2.231 1.432 -0.182", "H -1.025 2.236 -1.218", "H -0.502 -2.303 0.130", "H -1.777 -1.390 0.711", "H 1.195 1.532 0.678", "H 1.566 -1.434 2.292", "H 1.887 0.795 3.150", "H -0.295 -0.225 3.157"], "the reactants' complex": ["C -0.764 -1.521 1.691", "Si 0.465 -0.169 1.319", "C 2.155 -0.611 1.980", "N -0.206 1.286 2.026", "N 0.628 0.124 -0.379", "Si 1.948 -0.197 -1.433", "F -1.918 0.622 -1.742", "O -1.771 -1.973 -1.914", "O -2.561 1.878 0.495", "O -0.834 2.084 -3.590", "H -0.907 -1.644 2.778", "H -0.415 -2.483 1.283", "H -1.744 -1.295 1.241", "H 2.094 -0.812 3.063", "H 2.558 -1.516 1.495", "H 2.876 0.209 1.829", "H -0.522 1.208 2.994", "H 0.364 2.129 1.946", "H -0.251 0.350 -0.866", "H 1.620 0.338 -2.780", "H 2.259 -1.647 -1.589", "H 3.200 0.447 -0.956", "H -1.161 -2.222 -1.203", "H -1.836 -0.981 -1.845", "H -1.764 1.700 1.056", "H -2.356 1.417 -0.357", "H 0.079 1.768 -3.663", "H -1.239 1.513 -2.878"], "saddle 1": ["C -0.794 1.847 -0.048", "Si 0.450 0.519 -0.511", "C 1.929 1.085 -1.519", "N -0.079 -1.157 -0.668", "N 1.204 0.301 1.146", "Si 2.522 -0.720 1.584", "F -0.671 0.565 -2.447", "O -1.036 -0.585 2.736", "O -3.157 -0.009 -2.058", "O -2.562 -1.389 0.440", "H -0.431 2.443 0.805", "H -1.000 2.527 -0.886", "H -1.748 1.388 0.253", "H 1.678 1.376 -2.548", "H 2.404 1.945 -1.016", "H 2.685 0.283 -1.560", "H -1.640 -1.353 0.018", "H 0.486 -1.847 -0.173", "H 1.266 1.202 1.628", "H 2.676 -0.761 3.064", "H 2.253 -2.100 1.099", "H 3.847 -0.319 1.027", "H -1.677 -0.893 2.063", "H -2.195 0.223 -2.223", "H -0.213 -1.462 -1.630", "H -0.256 -0.297 2.198", "H -2.810 -2.326 0.432", "H -3.132 -0.485 -1.205"], "intermediate 1": ["C -0.808 1.860 -0.023", "Si 0.392 0.520 -0.603", "C 1.949 1.094 -1.503", "N -0.088 -1.191 -0.649", "N 1.172 0.297 1.102", "Si 2.504 -0.700 1.531", "F -0.568 0.572 -2.292", "O -1.021 -0.559 2.697", "O -3.147 -0.042 -2.076", "O -2.587 -1.389 0.412", "H -0.443 2.399 0.866", "H -1.006 2.595 -0.818", "H -1.775 1.404 0.246", "H 1.765 1.464 -2.522", "H 2.444 1.893 -0.925", "H 2.672 0.262 -1.569", "H -1.655 -1.364 0.007", "H 0.463 -1.836 -0.085", "H 1.254 1.210 1.556", "H 2.713 -0.703 3.007", "H 2.239 -2.101 1.104", "H 3.819 -0.321 0.929", "H -1.674 -0.868 2.038", "H -2.197 0.209 -2.195", "H -0.197 -1.582 -1.583", "H -0.243 -0.276 2.141", "H -2.834 -2.326 0.427", "H -3.143 -0.521 -1.223"], "saddle 2": ["C 1.170 -2.335 -1.047", "Si 1.273 -0.668 -0.163", "C 0.609 -0.542 1.602", "N 2.007 0.724 -0.968", "N -0.504 -0.055 -0.919", "Si -1.907 -1.095 -0.914", "F 2.903 -1.027 0.506", "O 1.350 2.986 0.611", "O -1.191 2.062 0.280", "O -2.807 1.201 2.227", "H 2.103 -2.913 -0.964", "H 0.361 -2.954 -0.622", "H 0.940 -2.201 -2.117", "H 1.004 0.375 2.070", "H 0.970 -1.391 2.205", "H -0.486 -0.510 1.681", "H 3.014 0.662 -1.101", "H 1.579 1.085 -1.819", "H -0.848 1.048 -0.312", "H -3.156 -0.294 -1.031", "H -1.896 -2.058 -2.046", "H -1.975 -1.859 0.354", "H -0.345 0.241 -1.889", "H 1.722 2.222 0.095", "H -1.707 2.579 -0.356", "H 0.382 2.779 0.563", "H -2.199 1.525 1.499", "H -2.365 0.413 2.577"], "the products' complex": ["C -1.140 0.321 -1.510", "Si 0.690 0.051 -1.602", "C 1.700 1.577 -1.906", "N 1.233 -0.748 -0.197", "N 0.377 1.061 2.203", "Si 0.037 2.741 1.972", "F 0.924 -0.886 -2.948", "O -1.012 -3.606 -1.615", "O -0.634 -2.776 0.795", "O -1.862 -0.804 2.045", "H -1.518 0.748 -2.453", "H -1.667 -0.628 -1.323", "H -1.387 1.017 -0.694", "H 1.544 2.313 -1.101", "H 2.775 1.335 -1.940", "H 1.424 2.051 -2.861", "H 0.784 0.542 1.411", "H 2.231 -0.899 -0.055", "H 0.872 0.806 3.060", "H 1.230 3.608 1.747", "H -0.664 3.247 3.179", "H -0.841 2.876 0.784", "H -0.880 -3.300 -0.642", "H -1.924 -3.924 -1.657", "H 0.673 -1.526 0.194", "H -0.407 -3.506 1.389", "H -1.396 -1.573 1.581", "H -1.162 -0.120 2.144"]}, "run_times": ["search by a learned potential (OrbMol-v2) plus a model of solvation (28 atoms): 897 s on 32 vCPUs (AMD EPYC).", "convergence of saddles, with the descents to their ends, by B3LYP-D4 in C-PCM water, in PySCF, 2 runs (28 atoms): 551 to 751 s each on 8 vCPUs (AMD EPYC).", "relaxation of the lowest candidates by B3LYP-D4 in C-PCM water, in PySCF, 3 runs (28 atoms): 346 to 579 s each on 8 vCPUs (AMD EPYC).", "vibrations by B3LYP-D4 in C-PCM water, in PySCF, 6 runs (18 to 28 atoms): 185 to 799 s each on 16 vCPUs (AMD EPYC, Intel Xeon).", "search by a learned potential (OrbMol-v2) plus a model of solvation, 3 runs (10 to 18 atoms): 31 to 253 s each on 16 vCPUs (AMD EPYC, Intel Xeon).", "relaxation of the lowest candidates by B3LYP-D4 in C-PCM water, in PySCF, 5 runs (2 to 18 atoms): 12 to 250 s each on 4 vCPUs (AMD EPYC, Intel Xeon).", "vibrations by B3LYP-D4 in C-PCM water, in PySCF, 4 runs (2 to 13 atoms): 7 to 137 s each on 4 vCPUs (AMD EPYC, Intel Xeon).", "search by a learned potential (OrbMol-v2) plus a model of solvation, 2 runs (2 to 7 atoms): 11 to 22 s each on 4 vCPUs (AMD EPYC).", "def2-TZVPD single points in PySCF, in four functionals in SMD water, and in ωB97M-V also in C-PCM and a vacuum, 10 runs (2 to 28 atoms): 11 to 927 s each on 4 vCPUs (AMD EPYC, Intel Xeon)."]}